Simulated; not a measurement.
{"formula": "CsNpTe2Cl", "space_group": "P2_1/m", "property": "refractive index and optical absorption", "method": {"name": "r²SCAN+rVV10 by independent particles, moved to HSE06's gap, without excitons, local fields, phonons or spin–orbit coupling", "program": "dft", "known_error": "We have no test on magnets, and in our tests on 54 other crystals with direct gaps over 1.2 eV, it missed the refractive index measured below the gap by 3% on average."}, "notes": ["In a magnet one shift for all transitions is crude, and those within an ion's own shell, which colour many such crystals, are missing. With Np, spin–orbit coupling could lower the edge by anything from almost nothing to about 1.2 eV, and no value from this spectrum is corrected for that. If p, d or f levels of Np and Te form a band edge, spin–orbit coupling mixes them, which can brighten a weak or forbidden transition, though not one that parity forbids, and can shrink the spread between polarisations. r²SCAN+rVV10 misplaces the f levels of Np, so the transitions from or to them are unreliable.", "Spin–orbit coupling, which is left out, splits a partly filled f shell, and may change the gap and this spectrum markedly.", "The onsets share the error of HSE06's gap. We have no test on such magnets, and in our tests on four magnetic dioxides of actinides HSE06 missed the measured gap by 0.3 eV on average.", "The remaining notes are on the crystal's structure and ground state.", "A partly filled 5f shell has several states in r²SCAN, and a calculation can end in one that is up to 0.1 eV per atom above the lowest, with another gap and another ranking of the magnetic orders.", "The ground state's moments on neptunium are the spins alone, without the orbital moments that spin–orbit coupling brings. The real moments on neptunium, and their order, may be quite different, or they may vanish.", "r²SCAN puts the filled 5f levels of neptunium too high and the empty ones too low, so the real gap may be much wider than r²SCAN's.", "With spin–orbit coupling a gap in r²SCAN+rVV10 is usually too narrow, so it needn't be nearer the real one than the gap without.", "r²SCAN+rVV10 can choose the wrong magnetic order, or give one to a crystal that really has none."], "caution": "The crystal's structure or ground state is in some doubt; see the notes after the results.", "structure": {"cell": {"a": 9.508, "b": 4.497, "c": 9.644, "beta": 108.45}, "sites": [["Cs", "2e", 0.175, 0.25, 0.2931], ["Np", "2e", 0.3508, 0.25, 0.8079], ["Te", "2e", 0.5978, 0.25, 0.377], ["Te", "2e", 0.6915, 0.25, 0.9868], ["Cl", "2e", 0.0703, 0.25, 0.6606]], "relaxed_in": "r²SCAN+rVV10", "starting_structure": "a calculated one from the Alexandria database"}, "values": {"refractive_index_at_long_wavelengths": 2.48, "electronic_permittivity": 6.17, "refractive_index_at_589_nm": 2.6, "refractive_index_at_589_nm_by_polarisation": {"nearly perpendicular to the bc plane": 2.19, "at 29° from c": 2.7, "at 28° from b": 2.88}, "birefringence_at_long_wavelengths": 0.526, "birefringence_at_589_nm": 0.695, "abbe_number": null, "onset_of_direct_absorption_at_1_per_μm_eV": 1.47, "onset_above_band_gap_eV": 0.07, "onset_of_direct_absorption_at_10_per_μm_eV": 1.72, "direct_absorption_at_589_nm_per_μm": 15, "efficiency_of_an_ideal_solar_cell_0.5_μm_thick_by_direct_absorption_percent": 29.8}, "ground_state": {"method": "r²SCAN+rVV10", "program": "dft", "energy_above_hull_meV_per_atom": 116, "magnetic_order": "antiferromagnetic"}, "notes_on_the_results": {"notes": ["Every transition is moved up by 0.61 eV, which makes the least direct gap 1.47 eV, as in HSE06. The band gap in HSE06 is 1.40 eV, and without phonons nothing is absorbed between the two.", "The transition across r²SCAN+rVV10's least direct gap is weak: its Kane energy 2|p|²/m is 0.02 eV, as a mean over polarisations. The first transition at that point whose mean Kane energy is 1 eV or more lies 2.58 eV higher.", "Some polarisation reaches 1 per μm at 1.47 eV, and at 1.62 eV all of them do, a spread of 0.16 eV. The first polarisation lies at 16° from b and the last at 4° from a, 87° apart.", "Up to 8 eV, the mean ε₂, smoothed by 0.1 eV, has 5 peaks, of which the lowest in energy and the most prominent are 3.6 at 2.3 eV, 4.9 at 4.0 eV, 4.1 at 5.3 eV and 6.0 at 6.7 eV.", "Light of 589 nm lies above the direct gap, so the index there is the real part of a complex one, which we haven't tested and which can change fast with the wavelength. The mean index doesn't rise from 656 nm to 486, where it is 2.72 and 2.45, so it has no Abbe number.", "Sunlight (AM1.5G) offers 32.8 mA/cm² above the band gap of 1.40 eV, of which a film 500 nm thick on a mirror, with no reflection at its front, absorbs 29.4 by direct transitions. With only the radiative loss of a perfect absorber with that gap, a film's efficiency would be 29.8%.", "The remaining notes are on the crystal's structure and ground state.", "The crystal's relaxation moved far from the starting structure."]}, "run_times": {"this_property": ["HSE06 single point with band energies, 2 runs (20 atoms, 12 k-points, bands at 7 k-points, spin-polarised): 13 to 23 min each on 32 vCPUs (AMD EPYC).", "PBEsol+U single point, 2 runs (20 atoms, 4 k-points, spin-polarised): 17 s to 3.5 min each on 4 vCPUs (AMD EPYC).", "PBEsol+U search for the lowest filling of the orbitals (20 atoms, 4 k-points, spin-polarised, light settings): 3.9 min on 4 vCPUs (AMD EPYC).", "r²SCAN+rVV10 single point with independent-particle optics, with its SCF unconverged, 2 runs (20 atoms, 64 k-points, spin-polarised): 14 min (1 k-point for the optics, 83 empty bands) and 14 min (179 empty bands) on 16 vCPUs (Intel Xeon).", "r²SCAN+rVV10 single point with independent-particle optics, 2 runs (20 atoms, 64 k-points, spin-polarised): 13 min (1 k-point for the optics, 83 empty bands) and 44 min (179 empty bands, k·p interpolation between the k-points) on 32 vCPUs.", "Together these used 57 vCPU-hours."]}}